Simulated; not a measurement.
{"formula": "BaSrTi2O6", "space_group": "I4mm", "property": "vacancy", "of": {"defect": "Sr vacancy", "charge": 0}, "method": {"name": "r²SCAN supercell, relaxed in a fixed cell", "program": "dft", "known_error": "In 25 pure metals the vacancy's energy was 0.3 eV from the measured one on average and up to 1.1 eV off, and five vacancies other than O's in compounds with a gap were 0.2 to 1.1 eV too low; no alloy or metallic compound was checked, and of magnetic compounds only two oxides, whose O vacancies were 0.3 and 0.9 eV too high."}, "notes": ["It is in a supercell of 80 atoms that repeats every 11.1 Å.", "In the compound the chemical potential of Sr is at most its element's, and wherever it is lower, the vacancy costs less by as much.", "Only the neutral defect was calculated, though in a crystal with a gap a charged one may cost less.", "The remaining notes are on the crystal's structure and ground state.", "The gap in r²SCAN is typically 20 to 30% too narrow, by our tests."], "caution": "Some of these results are doubtful; see the notes after them.", "values": {"formation_energy_with_its_atom_put_in_its_element_eV": 9.21, "the_same_with_no_atom_moved_eV": 10.3, "element_as": "fcc Sr (space group Fm-3m, ferromagnetic in r²SCAN, unlike the real metal; the moments lower that metal by about 8 meV per Sr atom)", "change_of_net_moment_muB": 0.0}, "structure": {"cell": {"a": 5.574, "c": 8.021}, "sites": [["Ba", "2a", 0, 0, 0], ["Sr", "2a", 0, 0, 0.4944], ["Ti", "4b", 0, 0.5, 0.2428], ["O", "4b", 0, 0.5, 0.0125], ["O", "8c", 0.2489, 0.2489, 0.2593]], "relaxed_in": "r²SCAN", "starting_structure": "an ordered model of a disordered alloy, made by putting other elements into a structure from the Materials Project or the Crystallography Open Database and relaxing it with the learned potential PET-OMat"}, "ground_state": {"method": "r²SCAN", "program": "dft", "energy_above_hull_meV_per_atom": 10, "magnetic_order": "none"}, "notes_on_the_results": {"notes": ["Relaxing moves the nearest atoms: 12 O by 0.09 Å outwards on average.", "The crystal's gap in r²SCAN is 2.26 eV, and the vacancy leaves 2.0 holes in the valence band or near it. Electrons or holes crowd the band of so small a cell, and an estimate of that, 0.35 eV, has been taken off the energy. Even so, the vacancy's energy can lie 0.5 eV from a lone one's.", "Many real oxides, nitrides and halides trap a hole on one or two anions beside a cation's vacancy, and a functional without exact exchange tends to spread it. So such a vacancy's empty levels may lie much deeper in the gap, and nothing here shows that it is a shallow acceptor.", "A learned potential (PET-OMat) gave DFT its first guess, and found no other low minimum by pushing the atoms around this vacancy. Four further starting structures for DFT had a new bond between two of the vacancy's anions. Those gave no clearly lower form. Also relaxed: the same site from a starting structure with bonded anions, 0.63 eV higher (its largest move is O's 1.28 Å and its shortest new contact is O–O at 1.47 Å); the same site from a starting structure with bonded anions, 0.65 eV higher (its largest move is O's 1.32 Å and its shortest new contact is O–O at 1.47 Å); the same site from a starting structure with bonded anions, 0.87 eV higher (its largest move is O's 0.71 Å and its shortest new contact is O–O at 1.50 Å)."]}, "run_times": {"this_property": ["The learned potential PET-OMat, relaxations of a supercell with a vacancy (79 atoms, 1 defect position): 1.8 min on 16 vCPUs (AMD EPYC).", "r²SCAN relaxation in a fixed cell, 6 runs (2×2×2 k-mesh): from 20 s (79 atoms, 5 steps) to 74 s (79 atoms, 12 steps) on 16 vCPUs (AMD EPYC), summing to 5.1 min.", "r²SCAN single point, 11 runs (79 atoms): from 25 s (16 k-points) to 66 s (2×2×2 k-mesh, spin-polarised) on 16 vCPUs (AMD EPYC), summing to 7.8 min.", "r²SCAN single point, 3 runs: from 6 s (10 atoms, 4×4×4 k-mesh) to 73 s (79 atoms, 2×2×2 k-mesh) on 4 vCPUs (AMD EPYC), summing to 87 s.", "Together these used 4.0 vCPU-hours.", "Its runs, timed or not, include those on the perfect crystal, but not any shared ones behind its element's energy."]}}